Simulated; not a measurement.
{"formula": "K3Ba2AmO6", "space_group": "C2/m", "property": "band gap", "method": {"name": "HSE06, without phonons or spin–orbit coupling", "program": "our DFT code", "known_error": "We have no test on such magnets, and in our tests on four magnetic dioxides of actinides HSE06 missed the measured gap by 0.3 eV on average."}, "notes": ["The least direct gap is taken within one spin.", "With americium this gap may depend on the code: in our one test, of its diiodide, VASP's was 0.4 eV narrower than our DFT code's.", "Spin–orbit coupling, which is left out, splits a partly filled f shell, and may change this gap markedly.", "Coordinates of k are in the reciprocal axes of the conventional cell.", "The remaining notes are on the crystal's structure and ground state.", "Nearly all the compounds of Am from which the hull is built are copies of like elements' compounds, so a missing competing phase is likelier than usual.", "A partly filled 5f shell has several states in r²SCAN, and a calculation can end in one that is up to 0.1 eV per atom above the lowest, with another gap and another ranking of the magnetic orders. In our tests against measurement, r²SCAN bound trivalent americium too weakly, by about 0.8 eV for each Am atom, and tetravalent by 0.4. So it can make americium divalent where it really isn't.", "r²SCAN puts the filled 5f levels of americium too high and the empty ones too low, so the real gap may be much wider than r²SCAN's, as it was by 1.5 to 2 eV in our tests of three dioxides.", "r²SCAN can choose the wrong magnetic order, or give one to a crystal that really has none."], "caution": "The crystal's structure or ground state is in some doubt; see the notes after the results.", "structure": {"cell": {"a": 6.543, "b": 11.375, "c": 6.544, "beta": 109.7}, "sites": [["K", "2a", 0, 0, 0], ["K", "4g", 0, 0.3426, 0], ["Ba", "4h", 0, 0.1674, 0.5], ["Am", "2d", 0, 0.5, 0.5], ["O", "4i", 0.2881, 0, 0.6928], ["O", "8j", 0.2033, 0.3626, 0.6987]], "relaxed_in": "r²SCAN", "starting_structure": "a guess, made by putting other elements into another crystal's structure, with its cell estimated from like compounds, by learned potentials and a fit to DFT's volumes"}, "values": {"band_gap_eV": 2.71, "gap_type": "indirect", "valence_top_at": "zone-boundary point k = (0.5, 0.5, −0.5)", "conduction_bottom_at": "zone-boundary point k = (0, 1, 0)", "least_direct_gap_eV": 2.74, "least_direct_gap_at": "zone-boundary point k = (0, 1, 0)", "band_gap_with_spin_orbit_eV": null}, "ground_state": {"method": "r²SCAN", "program": "our DFT code", "energy_above_hull_meV_per_atom": 0, "band_gap_eV": 1.3, "band_gap_with_spin_orbit_eV": 1.13, "magnetic_order": "ferromagnetic", "kind_of_order_is_decided_in_this_method": false}, "notes_on_the_results": {"notes": ["Both edges belong to the majority spin.", "HSE06 with spin–orbit coupling isn't set up here for magnets. The change that the coupling makes in r²SCAN would leave a gap of 2.54 eV, but what it does to this partly filled shell there needn't hold in HSE06.", "The remaining notes are on the crystal's structure and ground state.", "The ground state's moments on americium are the spins alone, without the orbital moments that spin–orbit coupling brings. The real moments on americium, and their order, may be quite different, or they may vanish.", "The magnetic order is undecided, since the lowest states are too close to rank with confidence.", "The gap depends on the order: in r²SCAN and on the same k-points, another state, with opposed spins and no net moment, has a gap that is 0.10 eV wider."]}, "run_times": {"this_property": ["Our DFT code, HSE06 single point with band energies, 2 runs (12 atoms, 36 k-points, bands at 6 k-points, spin-polarised): 94 s to 2.4 min each on 16 vCPUs (AMD EPYC).", "Our DFT code, PBEsol+U single point, 2 runs (12 atoms, 18 k-points, spin-polarised): 9 to 12 s each on 4 vCPUs (Intel Xeon).", "Our DFT code, PBEsol+U search for the lowest filling of the orbitals (12 atoms, 18 k-points, spin-polarised, light settings): 58 s on 4 vCPUs (Intel Xeon).", "Together these used 69 vCPU-minutes."]}}